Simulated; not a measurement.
{"formula": "RbSc3F10", "space_group": "Pmma", "property": "large polarons", "method": {"name": "r²SCAN, by Fröhlich's model and Feynman's solution of it, from the band masses, the Born charges and the vibrations at Γ", "program": "dft", "known_error": "In our tests on six simple semiconductors and halides, the electrons' coupling lay within 20% of the value that follows from measurements in five (listed by Devreese, arXiv:cond-mat/0004497) and was half of it in CuCl (whose measured phonon we took from memory), and holes, edges of d or f bands and compounds of Pb, Bi or Po weren't tested."}, "notes": ["Masses are in electron masses, at the polar phonons' energy from each band edge, and α is the Fröhlich coupling. The model leaves out short-range forces, which can trap a carrier whatever its α.", "Here k is in the reciprocal vectors of the cell that is given.", "The remaining notes are on the crystal's structure and ground state.", "The gap of a halide in r²SCAN is typically 25 to 35% too narrow, by our tests."], "caution": "Some of these results are doubtful; see the notes after them.", "values": {"electron_frohlich_coupling": null, "electron_polaron_binding_meV": null, "electron_polaron_mass_m_e": null, "hole_frohlich_coupling": null, "hole_polaron_binding_meV": null, "hole_polaron_mass_m_e": null, "mean_longitudinal_polar_phonon_meV": null}, "structure": {"cell": {"a": 7.921, "b": 7.587, "c": 6.605}, "sites": [["Rb", "2e", 0.25, 0, 0.0145], ["Sc", "2b", 0, 0.5, 0], ["Sc", "4h", 0, 0.2299, 0.5], ["F", "2d", 0, 0.5, 0.5], ["F", "2f", 0.25, 0.5, 0.0745], ["F", "4i", 0.0215, 0, 0.677], ["F", "4k", 0.25, 0.2193, 0.4381], ["F", "8l", 0.0467, 0.3044, 0.8024]], "relaxed_in": "r²SCAN", "starting_structure": "a calculated one from the Materials Cloud three-dimensional crystals database, as copied in the data set Massive Atomic Diversity"}, "ground_state": {"method": "r²SCAN", "program": "dft", "energy_above_hull_meV_per_atom": 2, "magnetic_order": "none"}, "notes_on_the_results": {"notes": ["A vibration at Γ is too near zero to tell whether the crystal would distort. It lies at 16i cm⁻¹, and its kinetic energy is 71% F, 19% Sc and 11% Rb.", "ε∞ is 2.34. What follows is for the undistorted crystal, and leaves out any vibration that stays imaginary with the long wave's own field. By the others, 1/ε∞ − 1/ε₀, as a mean over directions, is 0.333. The longitudinal polar modes that screen most lie between 11 and 80 meV. One mean stands for them only roughly. Of all this, only ε∞ counts as a value.", "Electrons, at the zone-boundary point k = (0, 0, 0.5): the conductivity mass is 2.4, and α uses ⟨√m⟩² = 2.6. Summed over the polar modes, α is 9.56, and with a mean phonon of 49 meV the length √(ħ/2mω) is 5.5 Å. The polaron is bound by 616 meV, and its mass is 300. The polaron's binding and mass are unsure, since so strongly coupled a carrier may well trap itself and hop, which a large polaron's model doesn't describe. None of these numbers for the electrons counts as a value, since the crystal may distort, and since in r²SCAN another valley at the zone-boundary point k = (0, 0.5, 0), or a flat stretch of the band, lies within 0.05 eV of their edge, and the model leaves that out.", "Holes, at Γ: their bands are flat in some direction, so they have no mass, and the model doesn't apply."]}, "run_times": {"this_property": ["r²SCAN DFPT Γ-point phonons, permittivity and Born charges with their ground state (28 atoms, 36 k-points, further k-points of its own for the field's response): 77 s on 16 vCPUs (AMD EPYC).", "r²SCAN single point with band energies, 2 runs (28 atoms, 36 k-points, bands at 56 k-points): 12 to 14 s each on 16 vCPUs (AMD EPYC).", "r²SCAN single point with band energies, 2 runs (28 atoms, 36 k-points, bands at 4 k-points): 13 to 15 s each on 4 vCPUs (AMD EPYC).", "Together these used 29 vCPU-minutes."]}}